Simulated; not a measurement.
{"formula": "CaIrGa2Al2", "space_group": "Pmma", "property": "relaxed structure and formation energy", "method": {"name": "r²SCAN", "program": "dft", "known_error": "On alloys and other crystals with few anions or none in our tests, it missed measured formation enthalpies by 0.05 eV per atom and volumes by 1.5% on average. Its competing phases and elements may have used any of our builds. Put on one zero, their energies agreed within 0.13 meV per atom in nine of ten, but about one magnetic run in fifty ended in another state."}, "notes": ["A learned potential took the relaxation's first steps, and DFT finished it. No distortion of lower symmetry was looked for, except any that an order of spins or orbitals brings, so the crystal may be unstable against one.", "The values with spin–orbit coupling rest on a further run, with no atom moved. All the others leave it out.", "The hull is built from a list of measured and predicted phases of these elements, in the same method. Most of those were relaxed by a learned potential and then loosely by DFT, which in a few left the potential's cell as it was.", "In our tests the cohesive energies of 22 transition metals missed by 0.4 eV per atom on average, and a compound carries its elements' errors in proportion.", "The states at the Fermi level are averaged over about 0.1 eV.", "A label such as Al1 counts that element's sites, in the structure's order.", "The formation energy is relative to fcc Ca, fcc Ir, α-Ga and fcc Al.", "Our list of phases has no other structure of this formula, so none was compared."], "structure": {"cell": {"a": 7.944, "b": 4.015, "c": 6.891}, "sites": [["Ca", "2e", 0.25, 0, 0.3907], ["Ir", "2e", 0.25, 0, 0.8142], ["Ga", "4j", 0.0533, 0.5, 0.6969], ["Al", "2a", 0, 0, 0], ["Al", "2f", 0.25, 0.5, 0.0435]], "relaxed_in": "r²SCAN", "before_relaxation": {"source": "a calculated one from the Open Quantum Materials Database", "space_group": "Pmma", "cell": {"a": 7.997, "b": 4.031, "c": 6.945}, "sites": [["Ca", "2e", 0.25, 0, 0.3887], ["Ir", "2e", 0.25, 0, 0.8131], ["Ga", "4j", 0.0535, 0.5, 0.6939], ["Al", "2a", 0, 0, 0], ["Al", "2f", 0.25, 0.5, 0.0449]]}}, "values": {"formation_energy_eV_per_atom": -0.628, "energy_above_hull_meV_per_atom": 113, "cohesive_energy_eV_per_atom": 4.31, "band_gap_eV": 0.0, "states_at_fermi_level_per_eV_per_atom": 0.21, "unenhanced_sommerfeld_coefficient_mJ_per_K2_per_mol_of_atoms": 0.49, "density_g_per_cm3": 6.43, "volume_Å3_per_atom": 18.32, "magnetic_order": "none", "formation_energy_with_spin_orbit_eV_per_atom": -0.621, "band_gap_with_spin_orbit_eV": 0.0, "states_at_fermi_level_with_spin_orbit_per_eV_per_atom": 0.22, "dimensions_of_bonding": 3, "is_polar": false, "nearest_neighbours_Å": {"Ir–Al": 2.36, "Ir–Ga": 2.67, "Ca–Ir": 2.92}, "neighbours": {"Ca": "1 Ir at 2.92 Å, 4 Al (2 at 3.12 and 2 at 3.35 Å) and 8 Ga (4 at 3.19 and 4 at 3.31 Å)", "Ir": "4 Al (2 at 2.36 and 2 at 2.55 Å), 4 Ga at 2.67 Å and 1 Ca at 2.92 Å", "Ga": "2 Ir at 2.67 Å, 2 Ga at 2.84 and 3.13 Å, 4 Al (1 at 2.85, 2 at 2.93 and 1 at 3.00 Å) and 4 Ca (2 at 3.19 and 2 at 3.31 Å)", "Al1": "2 Ir at 2.36 Å (180° apart), 4 Al at 2.84 Å, 4 Ga at 2.93 Å and 2 Ca at 3.35 Å [cuboctahedron]", "Al2": "2 Ir at 2.55 Å (104° apart), 4 Al at 2.84 Å, 4 Ga (2 at 2.85 and 2 at 3.00 Å) and 2 Ca at 3.12 Å [distorted cuboctahedron]"}, "lowest_mixture_of_other_formulas": [{"formula": "IrAl2", "space_group": "Cmcm", "share_of_atoms": 0.5, "formation_energy_eV_per_atom": -0.881, "structure_is_by_analogy": true}, {"formula": "CaGa2", "space_group": "P6_3/mmc", "share_of_atoms": 0.5, "formation_energy_eV_per_atom": -0.601, "structure_is_from": "the Materials Project"}], "energy_above_that_mixture_meV_per_atom": 113}, "notes_on_the_results": {"notes": ["No moments survive from a start with parallel spins."]}, "run_times": {"relaxation_and_ground_state": ["The learned potential PET-MAD, first guess at the structure, which DFT may not use (12 atoms): 9 s on 4 vCPUs (Intel Xeon).", "r²SCAN single point, 4 runs (12 atoms): from 10 s (160 k-points, light settings) to 19 s (400 k-points) on 4 vCPUs (AMD EPYC), summing to 55 s.", "r²SCAN relaxation, 2 runs (12 atoms): 9 s (168 k-points, 6 steps) and 11 s (400 k-points, 4 steps) on 16 vCPUs (AMD EPYC).", "r²SCAN single point with band energies (12 atoms, 224 k-points, bands at 198 k-points): 11 s on 16 vCPUs (AMD EPYC).", "r²SCAN single point with density of states (12 atoms, 108 k-points, 864-point k-mesh for the density of states): 10 s on 16 vCPUs (AMD EPYC).", "r²SCAN+SOC single point with density of states (12 atoms, 108 k-points, 864-point k-mesh for the density of states): 37 s on 16 vCPUs (AMD EPYC).", "Together these used 25 vCPU-minutes."]}}